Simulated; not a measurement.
{"material": "amorphous Al₂O₃ on Si₃Ge", "family": "amorphous insulators on silicon, germanium and other cubic channels", "design": {"channel": "Si3Ge", "host": "Al", "guest": null, "share": 0.2, "nitrogen": 0}, "what": "one periodic stack of amorphous Al₂O₃ and Si₃Ge(001), with two interfaces", "formula": "Al56Ge24O100Si64", "method": "A stack is periodic, with two abrupt interfaces on Si₃Ge(001), and has no native oxide, interlayer, hydrogen or fixed charge. The insulator has just enough extra anions to take the electrons of the faces' cut bonds. The channel is an unstrained, ordered cell of eight atoms, and not a random alloy. The insulator was melted and quenched between the faces by the learned potential PET-MAD, with every mass set to 25 u, under restraints that keep the channel whole, its back bonds free of anions, the anions apart and the film unpolarised. Then r²SCAN relaxed it for up to about eight steps at one k-point, with the channel's inner planes held, and lined up the two sides by the potentials at their atoms. The insulator's edges are medians over 6 cells of the glass alone, which PET-MAD quenched and r²SCAN relaxed. They are from PBE0 with 1/ε∞ of exact exchange, in one snapshot of PET-MAD's zero-point and 300 K vibrations. The channel's edges are HSE06's at r²SCAN's lattice, with the valence edge raised as spin–orbit coupling raises r²SCAN's. The code is our DFT code, but for the channel's lattice and spin–orbit shift and the glass's ε∞, which are VASP's.", "check_against_measurements": {"summary": "This method failed its check, against internal photoemission from one group on 12 channels and photoemission from seven groups on silicon. Between channels, a change in the insulator's conduction edge over the channel's valence edge was 0.68 eV off (root mean square), where 0.5 was allowed and predicting no change gives 0.70. A change of insulator was 0.69 eV off for electrons, against 0.64, and 0.87 for holes, against 0.92. Without silica, both were about twice as far off as predicting no change. Against internal photoemission, the conduction edges of insulators other than silica lay 0.5 eV too low on silicon, on average, and 0.5 eV too high on germanium. Barriers for holes were 0.7 eV too high on average, and Al₂O₃'s and HfO₂'s on silicon 0.9 to 2.3 eV too high. Nine of the alloy channels weren't compared, SiGe among them. The channel's gap, which the barrier for electrons subtracts, is unchecked, as are the density, the permittivity and the bonds.", "properties": {}}, "caveats": ["The potential feels no long-range field, and it sets where the ions near the interface end up, and so the interface's dipole. Melting eight pairs again in r²SCAN moved their mean barriers by up to 0.7 eV, and the standard errors leave that out.", "A stack has a gap if r²SCAN gives it over 0.3 eV at its one k-point. The others are averaged in, and the mean is unsound if they are the majority.", "By our own rule, a cell is partly crystallised if its cations' strongest Bragg peak is over half a perfect crystal's. Glassy ones have 0.15 to 0.4 of it, and some lie between.", "The hybrid's gaps of these glasses can miss those of real films by about 2 eV either way. Silica's is 9.9 eV against a measured 8.9 (Afanas'ev and Stesmans, 2000)."], "against_photoemission": "This very pair wasn't compared. In the check's Al₂O₃ on Si, the insulator's conduction edge over the channel's valence edge is 1.37 eV below the median of 4 series of measurements (whose values span 0.6 eV), and the barrier for holes is 1.87 eV above the median of 6 series of measurements (whose values span 1.0 eV). This design may miss by another amount.", "this_stack": {"electron_barrier_ev": null, "hole_barrier_ev": null, "r2scan_gap_at_one_k_point_ev": 0.747}, "mean_of_all_stacks": {"electron_barrier_ev": null, "hole_barrier_ev": null, "percent_with_a_gap": 90.0}, "partly_crystallised": false, "strongest_bragg_peak_of_the_cations": 0.19, "mean_atom_of_the_channel_faces": {"bonds_to_insulator_anions": 2.062, "bonds_to_insulator_cations": 0.0, "bonds_along_the_face": 0.0, "share_with_under_four_bonds": 0.062}, "largest_force_left_ev_angstrom": 0.115, "quench_ps": 14.1, "structure_from_learned_potential": {"lattice_angstrom": [[10.99, 0.0, 0.0], [0.0, 10.99, 0.0], [0.0, 0.0, 30.995]], "sites_fractional": [["Si", 0.0275, 0.019, 0.4457], ["Si", 0.2274, 0.2304, 0.4504], ["Si", 0.0187, 0.5624, 0.4555], ["Si", 0.2661, 0.7184, 0.4533], ["Si", 0.524, 0.0376, 0.4445], ["Si", 0.7439, 0.2311, 0.4496], ["Si", 0.5465, 0.5162, 0.4413], ["Si", 0.7293, 0.7378, 0.4404], ["Ge", 0.1132, 0.3837, 0.4104], ["Si", 0.3769, 0.1396, 0.4022], ["Ge", 0.1444, 0.8701, 0.4067], ["Si", 0.3898, 0.6189, 0.4015], ["Ge", 0.6471, 0.3713, 0.3992], ["Si", 0.8835, 0.1263, 0.4025], ["Ge", 0.618, 0.8829, 0.3998], ["Si", 0.885, 0.6408, 0.4007], ["Si", 0.0008, 0.2564, 0.3578], ["Ge", 0.257, 0.0035, 0.3572], ["Si", 0.0103, 0.7593, 0.3563], ["Ge", 0.249, 0.4973, 0.3587], ["Si", 0.5042, 0.2558, 0.3558], ["Ge", 0.7554, 0.0034, 0.3557], ["Si", 0.4986, 0.7512, 0.355], ["Ge", 0.7635, 0.5073, 0.3548], ["Si", 0.1236, 0.1264, 0.3103], ["Si", 0.3764, 0.3736, 0.3103], ["Si", 0.1236, 0.6264, 0.3103], ["Si", 0.3764, 0.8736, 0.3103], ["Si", 0.6236, 0.1264, 0.3103], ["Si", 0.8764, 0.3736, 0.3103], ["Si", 0.6236, 0.6264, 0.3103], ["Si", 0.8764, 0.8736, 0.3103], ["Si", 0.9986, 0.0014, 0.2669], ["Si", 0.2514, 0.2486, 0.2669], ["Si", 0.9986, 0.5014, 0.2669], ["Si", 0.2514, 0.7486, 0.2669], ["Si", 0.4986, 0.0014, 0.2669], ["Si", 0.7514, 0.2486, 0.2669], ["Si", 0.4986, 0.5014, 0.2669], ["Si", 0.7514, 0.7486, 0.2669], ["Ge", 0.1236, 0.3736, 0.2226], ["Si", 0.3764, 0.1264, 0.2226], ["Ge", 0.1236, 0.8736, 0.2226], ["Si", 0.3764, 0.6264, 0.2226], ["Ge", 0.6236, 0.3736, 0.2226], ["Si", 0.8764, 0.1264, 0.2226], ["Ge", 0.6236, 0.8736, 0.2226], ["Si", 0.8764, 0.6264, 0.2226], ["Si", 0.9986, 0.2486, 0.1773], ["Ge", 0.2514, 0.0014, 0.1773], ["Si", 0.9986, 0.7486, 0.1773], ["Ge", 0.2514, 0.5014, 0.1773], ["Si", 0.4986, 0.2486, 0.1773], ["Ge", 0.7514, 0.0014, 0.1773], ["Si", 0.4986, 0.7486, 0.1773], ["Ge", 0.7514, 0.5014, 0.1773], ["Si", 0.1236, 0.1264, 0.133], ["Si", 0.3764, 0.3736, 0.133], ["Si", 0.1236, 0.6264, 0.133], ["Si", 0.3764, 0.8736, 0.133], ["Si", 0.6236, 0.1264, 0.133], ["Si", 0.8764, 0.3736, 0.133], ["Si", 0.6236, 0.6264, 0.133], ["Si", 0.8764, 0.8736, 0.133], ["Si", 0.003, 0.9971, 0.0879], ["Si", 0.2437, 0.2523, 0.0891], ["Si", 0.0018, 0.5012, 0.0883], ["Si", 0.2522, 0.7471, 0.0912], ["Si", 0.5015, 0.0061, 0.0882], ["Si", 0.7525, 0.2459, 0.0928], ["Si", 0.5035, 0.5001, 0.0912], ["Si", 0.7584, 0.7448, 0.0891], ["Ge", 0.1178, 0.3729, 0.0409], ["Si", 0.3726, 0.1348, 0.0455], ["Ge", 0.1068, 0.8394, 0.0445], ["Si", 0.3852, 0.6318, 0.0486], ["Ge", 0.5983, 0.3371, 0.0513], ["Si", 0.8807, 0.1376, 0.0468], ["Ge", 0.6362, 0.8769, 0.0462], ["Si", 0.8882, 0.6278, 0.0421], ["Si", 0.9927, 0.2449, 0.9939], ["Ge", 0.256, 0.9721, 0.0132], ["Si", 0.9631, 0.7584, 0.9784], ["Ge", 0.2747, 0.493, 0.0046], ["Si", 0.4176, 0.2521, 0.9839], ["Ge", 0.791, 0.9868, 0.0011], ["Si", 0.4967, 0.7675, 0.0048], ["Ge", 0.7357, 0.4789, 0.0205], ["O", 0.1297, 0.1204, 0.4595], ["O", 0.3038, 0.5806, 0.7795], ["O", 0.077, 0.418, 0.8002], ["O", 0.4759, 0.0208, 0.9167], ["Al", 0.0794, 0.3948, 0.5887], ["Al", 0.0181, 0.1268, 0.5889], ["O", 0.08, 0.0184, 0.7145], ["O", 0.6892, 0.4061, 0.8565], ["O", 0.3246, 0.1643, 0.5947], ["O", 0.4422, 0.8185, 0.764], ["O", 0.6308, 0.1363, 0.4575], ["O", 0.5155, 0.4401, 0.4841], ["Al", 0.9892, 0.8002, 0.8119], ["Al", 0.9205, 0.6249, 0.7565], ["O", 0.4047, 0.3957, 0.9948], ["Al", 0.5707, 0.9936, 0.6331], ["Al", 0.9121, 0.3622, 0.7906], ["O", 0.9275, 0.9035, 0.9846], ["O", 0.8448, 0.8029, 0.562], ["O", 0.6831, 0.7719, 0.7159], ["O", 0.7222, 0.0029, 0.5353], ["O", 0.5301, 0.8343, 0.645], ["Al", 0.4325, 0.4822, 0.7629], ["O", 0.2233, 0.9675, 0.9541], ["Al", 0.4867, 0.1707, 0.5872], ["O", 0.7893, 0.2818, 0.4966], ["O", 0.6435, 0.9043, 0.7787], ["O", 0.9315, 0.2921, 0.9488], ["O", 0.5059, 0.0088, 0.58], ["Al", 0.6489, 0.732, 0.662], ["O", 0.3211, 0.2214, 0.9465], ["O", 0.3514, 0.2065, 0.8587], ["O", 0.4656, 0.5502, 0.5588], ["O", 0.7648, 0.2467, 0.7895], ["O", 0.9899, 0.8382, 0.6505], ["Al", 0.1038, 0.9416, 0.6627], ["Al", 0.2742, 0.2761, 0.5526], ["O", 0.0486, 0.656, 0.7895], ["O", 0.6912, 0.5017, 0.9678], ["O", 0.3534, 0.4767, 0.6423], ["O", 0.9629, 0.9681, 0.8119], ["O", 0.1597, 0.4065, 0.721], ["Al", 0.576, 0.9511, 0.5328], ["Al", 0.9719, 0.3539, 0.8985], ["Al", 0.8139, 0.99, 0.8915], ["O", 0.3977, 0.874, 0.9891], ["O", 0.9722, 0.977, 0.9011], ["Al", 0.6065, 0.1116, 0.9348], ["O", 0.5551, 0.2107, 0.9725], ["O", 0.3382, 0.7328, 0.4993], ["O", 0.182, 0.5985, 0.8649], ["O", 0.56, 0.407, 0.7858], ["O", 0.9367, 0.4169, 0.5628], ["Al", 0.4306, 0.7064, 0.5429], ["O", 0.9976, 0.2047, 0.768], ["O", 0.8659, 0.2025, 0.5883], ["O", 0.5713, 0.7856, 0.5444], ["O", 0.7723, 0.7932, 0.4873], ["O", 0.6167, 0.1674, 0.6224], ["Al", 0.4565, 0.5484, 0.6819], ["Al", 0.2679, 0.3748, 0.6783], ["O", 0.1961, 0.8164, 0.7474], ["O", 0.105, 0.3954, 0.6455], ["Al", 0.8147, 0.3158, 0.5503], ["O", 0.7554, 0.5948, 0.565], ["Al", 0.7713, 0.8843, 0.7458], ["O", 0.7083, 0.8851, 0.8748], ["O", 0.9736, 0.6034, 0.7002], ["O", 0.1391, 0.3517, 0.8973], ["Al", 0.2423, 0.2296, 0.8989], ["Al", 0.4117, 0.1443, 0.7115], ["O", 0.8353, 0.0326, 0.7444], ["Al", 0.1604, 0.5588, 0.8087], ["O", 0.2267, 0.5493, 0.9543], ["O", 0.83, 0.5102, 0.7854], ["O", 0.2875, 0.2634, 0.7765], ["O", 0.261, 0.9164, 0.6518], ["O", 0.4494, 0.2961, 0.5555], ["O", 0.1104, 0.2431, 0.5687], ["O", 0.7952, 0.7335, 0.6403], ["O", 0.4809, 0.9799, 0.49], ["Al", 0.1782, 0.7498, 0.8893], ["O", 0.0766, 0.1292, 0.9811], ["Al", 0.5366, 0.4161, 0.5374], ["Al", 0.9015, 0.6536, 0.9013], ["Al", 0.7718, 0.1358, 0.6276], ["O", 0.838, 0.7082, 0.9526], ["O", 0.5145, 0.6042, 0.7371], ["Al", 0.029, 0.45, 0.6916], ["O", 0.0485, 0.7345, 0.9315], ["O", 0.7421, 0.9758, 0.6361], ["O", 0.1162, 0.8379, 0.8481], ["Al", 0.6802, 0.501, 0.8134], ["Al", 0.0836, 0.0344, 0.9368], ["O", 0.9459, 0.9876, 0.58], ["O", 0.1109, 0.0808, 0.634], ["O", 0.6716, 0.3849, 0.57], ["O", 0.1847, 0.0435, 0.8065], ["Al", 0.9502, 0.12, 0.7179], ["O", 0.2746, 0.2693, 0.4972], ["Al", 0.8682, 0.0966, 0.7983], ["O", 0.5635, 0.724, 0.9613], ["O", 0.3427, 0.0356, 0.7473], ["O", 0.8927, 0.7343, 0.8515], ["O", 0.4502, 0.0385, 0.8207], ["Al", 0.3185, 0.1339, 0.8064], ["O", 0.8613, 0.1864, 0.6747], ["O", 0.9066, 0.3151, 0.8494], ["Al", 0.9198, 0.5774, 0.5563], ["O", 0.2275, 0.4375, 0.5687], ["O", 0.9506, 0.5816, 0.5015], ["Al", 0.0829, 0.9976, 0.8505], ["Al", 0.1934, 0.9703, 0.7547], ["Al", 0.3233, 0.7238, 0.7439], ["O", 0.7463, 0.0386, 0.9447], ["O", 0.8112, 0.1072, 0.8518], ["Al", 0.7419, 0.2592, 0.8525], ["Al", 0.9457, 0.6779, 0.6493], ["Al", 0.3668, 0.9103, 0.9333], ["O", 0.638, 0.6274, 0.4592], ["O", 0.8123, 0.4466, 0.6448], ["Al", 0.6276, 0.2767, 0.7572], ["O", 0.8787, 0.78, 0.7652], ["O", 0.1487, 0.6313, 0.4632], ["Al", 0.7216, 0.7294, 0.5359], ["Al", 0.8609, 0.8769, 0.6129], ["O", 0.5912, 0.5828, 0.6479], ["O", 0.4003, 0.4167, 0.7132], ["O", 0.6149, 0.1814, 0.883], ["O", 0.9796, 0.5139, 0.9069], ["Al", 0.801, 0.3422, 0.6864], ["O", 0.2894, 0.2131, 0.6819], ["O", 0.3422, 0.7071, 0.5946], ["Al", 0.7013, 0.5044, 0.6101], ["O", 0.4462, 0.0587, 0.6644], ["O", 0.7311, 0.6294, 0.8902], ["O", 0.6602, 0.3301, 0.7072], ["Al", 0.2817, 0.0892, 0.6412], ["O", 0.3208, 0.7984, 0.9003], ["Al", 0.1419, 0.3084, 0.7657], ["Al", 0.8638, 0.9381, 0.5286], ["Al", 0.4968, 0.9759, 0.7718], ["Al", 0.3672, 0.7937, 0.6432], ["Al", 0.5828, 0.7379, 0.7618], ["Al", 0.1447, 0.5082, 0.9103], ["Al", 0.3324, 0.539, 0.5917], ["Al", 0.6868, 0.6414, 0.9436], ["O", 0.6466, 0.6648, 0.8095], ["O", 0.9682, 0.9727, 0.4901], ["O", 0.918, 0.3781, 0.7239], ["O", 0.005, 0.6107, 0.6033], ["O", 0.1469, 0.1041, 0.8894], ["O", 0.3555, 0.6884, 0.687], ["Al", 0.4781, 0.1113, 0.8686], ["O", 0.5381, 0.1429, 0.7481], ["Al", 0.7276, 0.7467, 0.8516]]}, "structure_after_r2scan": {"lattice_angstrom": [[10.99, 0.0, 0.0], [0.0, 10.99, 0.0], [0.0, 0.0, 30.995]], "sites_fractional": [["Si", 0.0177, 0.0156, 0.4433], ["Si", 0.2169, 0.227, 0.4465], ["Si", 0.009, 0.5575, 0.452], ["Si", 0.2537, 0.7175, 0.4489], ["Si", 0.5152, 0.0349, 0.4401], ["Si", 0.7357, 0.2272, 0.4453], ["Si", 0.5397, 0.5151, 0.4383], ["Si", 0.723, 0.7367, 0.4372], ["Ge", 0.1045, 0.3819, 0.4088], ["Si", 0.3697, 0.1402, 0.4001], ["Ge", 0.1371, 0.8691, 0.4055], ["Si", 0.3835, 0.6189, 0.4001], ["Ge", 0.6413, 0.371, 0.3972], ["Si", 0.8783, 0.1244, 0.4005], ["Ge", 0.6121, 0.8812, 0.3975], ["Si", 0.8796, 0.64, 0.3988], ["Si", 0.9976, 0.2534, 0.3564], ["Ge", 0.2537, 0.0014, 0.356], ["Si", 0.0076, 0.7572, 0.355], ["Ge", 0.2455, 0.4954, 0.3577], ["Si", 0.5011, 0.2537, 0.3544], ["Ge", 0.7524, 0.0012, 0.3544], ["Si", 0.4953, 0.7479, 0.3537], ["Ge", 0.7607, 0.5057, 0.3534], ["Si", 0.1236, 0.1264, 0.3103], ["Si", 0.3764, 0.3736, 0.3103], ["Si", 0.1236, 0.6264, 0.3103], ["Si", 0.3764, 0.8736, 0.3103], ["Si", 0.6236, 0.1264, 0.3103], ["Si", 0.8764, 0.3736, 0.3103], ["Si", 0.6236, 0.6264, 0.3103], ["Si", 0.8764, 0.8736, 0.3103], ["Si", 0.9986, 0.0014, 0.2669], ["Si", 0.2514, 0.2486, 0.2669], ["Si", 0.9986, 0.5014, 0.2669], ["Si", 0.2514, 0.7486, 0.2669], ["Si", 0.4986, 0.0014, 0.2669], ["Si", 0.7514, 0.2486, 0.2669], ["Si", 0.4986, 0.5014, 0.2669], ["Si", 0.7514, 0.7486, 0.2669], ["Ge", 0.1236, 0.3736, 0.2226], ["Si", 0.3764, 0.1264, 0.2226], ["Ge", 0.1236, 0.8736, 0.2226], ["Si", 0.3764, 0.6264, 0.2226], ["Ge", 0.6236, 0.3736, 0.2226], ["Si", 0.8764, 0.1264, 0.2226], ["Ge", 0.6236, 0.8736, 0.2226], ["Si", 0.8764, 0.6264, 0.2226], ["Si", 0.9986, 0.2486, 0.1773], ["Ge", 0.2514, 0.0014, 0.1773], ["Si", 0.9986, 0.7486, 0.1773], ["Ge", 0.2514, 0.5014, 0.1773], ["Si", 0.4986, 0.2486, 0.1773], ["Ge", 0.7514, 0.0014, 0.1773], ["Si", 0.4986, 0.7486, 0.1773], ["Ge", 0.7514, 0.5014, 0.1773], ["Si", 0.1236, 0.1264, 0.133], ["Si", 0.3764, 0.3736, 0.133], ["Si", 0.1236, 0.6264, 0.133], ["Si", 0.3764, 0.8736, 0.133], ["Si", 0.6236, 0.1264, 0.133], ["Si", 0.8764, 0.3736, 0.133], ["Si", 0.6236, 0.6264, 0.133], ["Si", 0.8764, 0.8736, 0.133], ["Si", 0.0001, 0.9954, 0.0874], ["Si", 0.2418, 0.2525, 0.0885], ["Si", 0.0006, 0.502, 0.0866], ["Si", 0.25, 0.7462, 0.0902], ["Si", 0.5007, 0.0069, 0.0872], ["Si", 0.7488, 0.2484, 0.0924], ["Si", 0.5037, 0.4987, 0.0896], ["Si", 0.7554, 0.7471, 0.0885], ["Ge", 0.111, 0.368, 0.0383], ["Si", 0.3677, 0.1334, 0.0443], ["Ge", 0.0972, 0.8336, 0.0432], ["Si", 0.3784, 0.6262, 0.046], ["Ge", 0.5864, 0.325, 0.0496], ["Si", 0.8729, 0.1335, 0.0458], ["Ge", 0.6299, 0.8735, 0.0436], ["Si", 0.876, 0.6241, 0.0402], ["Si", 0.9729, 0.243, 0.9913], ["Ge", 0.243, 0.9683, 0.0134], ["Si", 0.9479, 0.7534, 0.9762], ["Ge", 0.2661, 0.4878, 0.0005], ["Si", 0.4017, 0.2446, 0.981], ["Ge", 0.782, 0.9867, 0.9974], ["Si", 0.4833, 0.7678, 0.0026], ["Ge", 0.7187, 0.4728, 0.0202], ["O", 0.1217, 0.1155, 0.4561], ["O", 0.27, 0.5683, 0.7742], ["O", 0.0438, 0.4053, 0.7966], ["O", 0.4479, 0.0073, 0.913], ["Al", 0.0558, 0.3878, 0.5842], ["Al", 0.9944, 0.1198, 0.5839], ["O", 0.0506, 0.0137, 0.7097], ["O", 0.6563, 0.3928, 0.8515], ["O", 0.299, 0.1528, 0.5884], ["O", 0.4068, 0.8033, 0.7617], ["O", 0.6237, 0.1311, 0.453], ["O", 0.5085, 0.4365, 0.4805], ["Al", 0.9604, 0.7848, 0.8083], ["Al", 0.8894, 0.6113, 0.7526], ["O", 0.3934, 0.391, 0.9874], ["Al", 0.546, 0.9841, 0.6283], ["Al", 0.8793, 0.3497, 0.7898], ["O", 0.9251, 0.9072, 0.9768], ["O", 0.8322, 0.7879, 0.5578], ["O", 0.6517, 0.7616, 0.712], ["O", 0.7039, 0.9886, 0.5326], ["O", 0.5041, 0.8249, 0.6404], ["Al", 0.4016, 0.4735, 0.7586], ["O", 0.1969, 0.9555, 0.9549], ["Al", 0.4614, 0.1623, 0.5831], ["O", 0.7787, 0.2767, 0.4924], ["O", 0.6064, 0.894, 0.7734], ["O", 0.8954, 0.302, 0.951], ["O", 0.482, 0.0003, 0.575], ["Al", 0.6229, 0.7227, 0.6579], ["O", 0.2993, 0.2089, 0.9459], ["O", 0.3144, 0.1949, 0.8587], ["O", 0.4399, 0.5434, 0.5538], ["O", 0.7347, 0.2368, 0.7862], ["O", 0.9641, 0.8309, 0.6466], ["Al", 0.0784, 0.9346, 0.6586], ["Al", 0.2508, 0.2698, 0.5486], ["O", 0.0187, 0.6419, 0.7849], ["O", 0.664, 0.5097, 0.9697], ["O", 0.3269, 0.4675, 0.6378], ["O", 0.9368, 0.9513, 0.8078], ["O", 0.1285, 0.3906, 0.7167], ["Al", 0.5562, 0.9432, 0.5289], ["Al", 0.9378, 0.3463, 0.8987], ["Al", 0.7861, 0.9754, 0.8866], ["O", 0.381, 0.8725, 0.9877], ["O", 0.943, 0.959, 0.8953], ["Al", 0.581, 0.0949, 0.9306], ["O", 0.5362, 0.1999, 0.9667], ["O", 0.3217, 0.7355, 0.4955], ["O", 0.1572, 0.5809, 0.8614], ["O", 0.5277, 0.3964, 0.7812], ["O", 0.9145, 0.4144, 0.5587], ["Al", 0.4096, 0.7005, 0.5394], ["O", 0.9646, 0.1912, 0.7659], ["O", 0.8439, 0.1973, 0.5837], ["O", 0.5521, 0.7773, 0.5393], ["O", 0.7632, 0.792, 0.4845], ["O", 0.5941, 0.1587, 0.6167], ["Al", 0.4292, 0.5386, 0.6779], ["Al", 0.2393, 0.3652, 0.6741], ["O", 0.1615, 0.8072, 0.7396], ["O", 0.0807, 0.3868, 0.641], ["Al", 0.7947, 0.3123, 0.5462], ["O", 0.7338, 0.5869, 0.5605], ["Al", 0.7387, 0.8721, 0.7431], ["O", 0.6805, 0.8727, 0.8685], ["O", 0.9441, 0.5907, 0.6964], ["O", 0.105, 0.3318, 0.8968], ["Al", 0.2063, 0.206, 0.9018], ["Al", 0.3834, 0.13, 0.7067], ["O", 0.8055, 0.0197, 0.7412], ["Al", 0.1291, 0.5454, 0.8055], ["O", 0.2082, 0.5347, 0.9495], ["O", 0.7983, 0.4958, 0.7807], ["O", 0.2517, 0.2475, 0.7734], ["O", 0.2349, 0.9079, 0.6461], ["O", 0.4269, 0.292, 0.5533], ["O", 0.086, 0.2365, 0.5632], ["O", 0.7694, 0.7242, 0.6361], ["O", 0.4676, 0.9775, 0.4851], ["Al", 0.1543, 0.7333, 0.8864], ["O", 0.0508, 0.1361, 0.9688], ["Al", 0.515, 0.4098, 0.534], ["Al", 0.8778, 0.646, 0.8994], ["Al", 0.7484, 0.1242, 0.6212], ["O", 0.8182, 0.7127, 0.9495], ["O", 0.4861, 0.5933, 0.7329], ["Al", 0.9986, 0.4363, 0.6869], ["O", 0.0292, 0.7242, 0.9287], ["O", 0.7159, 0.9649, 0.6305], ["O", 0.0902, 0.8177, 0.844], ["Al", 0.6479, 0.4883, 0.8089], ["Al", 0.0474, 0.0066, 0.937], ["O", 0.9205, 0.9805, 0.5762], ["O", 0.087, 0.0722, 0.6285], ["O", 0.6505, 0.3782, 0.5656], ["O", 0.1545, 0.0278, 0.8026], ["Al", 0.9175, 0.11, 0.7144], ["O", 0.2617, 0.2676, 0.4933], ["Al", 0.8442, 0.0815, 0.795], ["O", 0.5425, 0.7322, 0.9565], ["O", 0.3132, 0.0169, 0.7396], ["O", 0.8656, 0.718, 0.848], ["O", 0.4128, 0.0324, 0.8169], ["Al", 0.2796, 0.1269, 0.8074], ["O", 0.8311, 0.1718, 0.6701], ["O", 0.874, 0.3062, 0.8488], ["Al", 0.901, 0.5768, 0.5528], ["O", 0.2031, 0.431, 0.5641], ["O", 0.9415, 0.5783, 0.4984], ["Al", 0.056, 0.9772, 0.8482], ["Al", 0.1627, 0.9603, 0.7501], ["Al", 0.2881, 0.7133, 0.7394], ["O", 0.7241, 0.026, 0.9399], ["O", 0.7842, 0.0943, 0.8473], ["Al", 0.711, 0.246, 0.8491], ["Al", 0.9209, 0.671, 0.6464], ["Al", 0.3381, 0.8995, 0.9322], ["O", 0.6324, 0.6261, 0.4564], ["O", 0.786, 0.4338, 0.6412], ["Al", 0.5967, 0.2645, 0.7537], ["O", 0.8457, 0.7656, 0.762], ["O", 0.1398, 0.6256, 0.4584], ["Al", 0.7027, 0.7215, 0.5315], ["Al", 0.8372, 0.8676, 0.6082], ["O", 0.5656, 0.5733, 0.6435], ["O", 0.3689, 0.4091, 0.709], ["O", 0.5856, 0.1652, 0.878], ["O", 0.9561, 0.5061, 0.9034], ["Al", 0.7707, 0.3287, 0.6825], ["O", 0.2649, 0.2036, 0.6763], ["O", 0.3192, 0.6999, 0.5904], ["Al", 0.6798, 0.4962, 0.606], ["O", 0.4214, 0.0513, 0.6582], ["O", 0.7075, 0.6186, 0.8896], ["O", 0.6307, 0.3179, 0.7038], ["Al", 0.2562, 0.0805, 0.6355], ["O", 0.2934, 0.7893, 0.8981], ["Al", 0.108, 0.2961, 0.762], ["Al", 0.8454, 0.9242, 0.5231], ["Al", 0.4583, 0.9638, 0.7685], ["Al", 0.3411, 0.7852, 0.6394], ["Al", 0.5503, 0.7278, 0.7587], ["Al", 0.1211, 0.4897, 0.9074], ["Al", 0.308, 0.5316, 0.5873], ["Al", 0.6657, 0.6442, 0.9429], ["O", 0.6167, 0.6522, 0.8063], ["O", 0.9547, 0.9699, 0.4873], ["O", 0.8901, 0.3613, 0.7189], ["O", 0.9831, 0.6039, 0.6009], ["O", 0.1249, 0.0738, 0.8878], ["O", 0.3271, 0.6789, 0.6826], ["Al", 0.4441, 0.1004, 0.8661], ["O", 0.506, 0.1323, 0.7443], ["Al", 0.7002, 0.7297, 0.8491]]}, "definitions": "The barrier for holes is the channel's valence edge less the insulator's, and that for electrons is the insulator's conduction edge less the channel's. By our own rule, the glass's valence edge passes over one filled level for every 20 anions, which in oxides usually puts it 0.2 to 0.7 eV under the highest, and with nitrogen can put it further. Its conduction edge passes over up to as many empty levels that are spread over fewer than ten atoms.", "notes_on_the_results": {"why_null": "On silicon, melts by this potential put the conduction edges of Al₂O₃, AlN and ZrO₂ 0.9 to 1.7 eV below those from internal photoemission. Si₃Ge wasn't compared, but its faces are mostly silicon, so its barriers are left null too where the cations are mostly Al or mostly Zr."}, "run_times": ["r²SCAN and HSE06 on the channel's crystal in our DFT code (8 atoms): 120 s on 16 vCPUs (Intel Xeon).", "melt, quench and vibrations of the glass with PET-MAD, 6 runs (125 atoms): 1,840 to 2,189 s each on 4 vCPUs (Intel Xeon).", "r²SCAN relaxation of the glass in our DFT code, 6 runs (125 atoms): 111 to 282 s each on 16 vCPUs (AMD EPYC, Intel Xeon).", "levels of the glass in our DFT code, once with HSE06 and twice with dielectric-dependent PBE0, 6 runs (125 atoms): 141 to 354 s each on 16 vCPUs (AMD EPYC, Intel Xeon).", "melt and quench of the insulator on the channel with PET-MAD, 10 runs (244 atoms): 630 to 5,012 s each on 16 vCPUs (AMD EPYC, Intel Xeon).", "r²SCAN relaxation of the stack in our DFT code, 10 runs (244 atoms): 83 to 312 s each on 16 vCPUs (AMD EPYC, Intel Xeon)."]}